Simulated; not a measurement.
{"conductor": "Al3Sc (L12)", "space_group": "Pm-3m (221)", "shape": "a free-standing wire along [111]", "atoms_in_the_bare_cut's_repeat": "Al5Sc2", "nominal_diameter_nm_at_r²SCAN's_lattice": 0.46, "series": ["The wires of Al3Sc (L12) along [111]"], "about": "The ballistic conductance counts the channels that are open along the current, with the atoms at rest. It's the most that this perfect periodic structure could pass, with ideal contacts, and isn't a resistivity: a real line conducts far less once it's longer than a mean free path, and roughness can scatter its surface's states most.", "method": "Plane-wave PAW DFT in VASP, in r²SCAN, PBEsol and RPBE, at 450 eV, with the datasets Al and Sc_sv, about 11 Å of vacuum and no dipole correction. The structure is r²SCAN's, and in PBEsol and RPBE it's scaled evenly to that method's own bulk volume, without being relaxed again. The self-consistent run, which gives the work function, has a Gaussian smearing of 0.06 eV, and k-points that span 60 Å or more. In its fixed potential we took the bands and their slopes at 37 k-points in r²SCAN, on a mesh that is 5 times as fine near the Fermi level. Our own script then continued each level linearly across its cell of that mesh, found the chemical potential at 300 K, and averaged the number of open channels over the electrons' energies. The bulk's values are calculated likewise, along the same direction. The nominal diameter and cross-section are those of a cylinder that holds the conductor's atoms at the bulk's mean volume for an atom. The excess energy is at 0 K, over as much of the bulk crystal as its atoms make, with the rest as Sc metal. That is a lower bound, as the conductor may form a richer compound before it can stand beside that element. 1 fΩ m² is 10⁻¹⁵ Ω m², and one quantum is 77.5 µS.", "structure_found_by": "Of the round cuts of about this diameter through the crystal, we took the one that breaks the fewest bonds for its girth and keeps near the formula, by a count of bonds and not by DFT. It keeps r²SCAN's bulk lattice along its axis, in the shortest repeat. PBEsol relaxed all its atoms, both as cut and from a shaken start with no symmetry. The shaken one ended 0.299 eV lower, and r²SCAN then relaxed that. Longer repeats and other packings weren't searched, so it needn't be the lowest form, and a real wire might reconstruct or break up. r²SCAN's relaxation has 0.1 eV of smearing, and k-points that span 40 Å or more. With those it also tried a start with parallel moments and one with mixed signs. The cell is 0.011 eV lower with moments, so it was relaxed again with them, and the other methods start from those. Each method's final run also started from larger moments, whose state is taken, with no further relaxation, if it's over 3 meV lower. r²SCAN was also searched again with its final run's settings, from parallel and mixed moments, and the lowest settled state is taken if it's over 3 meV lower, in that method alone and with no further relaxation. Another magnetic order may be lower still.", "tests": "Our sums gave free electrons' exact conductance within 1% in one, two and three dimensions, but they can miscount at a node or a small gap, usually upwards, unless the mesh there is very fine. Several metals' bulk conductances are within about 1% of those that a second code, our DFT code, gave by another method, and CoSi's and CuAl2's within 3%. A finer mesh moved most tested bulks' by at most about 1%. In six wires, of Cu, Ru, Mo, NiAl, CoSi and NbAs, a cutoff of 600 eV, 5 Å more vacuum or denser k-points in the self-consistent run moved r²SCAN's conductance by at most 1.3%, its excess energy by 0.2% and its work function by 0.09 eV (2%). Two other settings matter more. ", "lab_check": "The conductance hasn't been checked against measurements. The work functions missed our check, on 24 clean faces of ten elements, in films of 1.5 nm or more, against Derry, Kern and Worth's recommended values (as arXiv:1902.07811 quotes them). On average r²SCAN's were 0.28 eV (5.9%) off, PBEsol's 0.20 eV (4.2%) and RPBE's 0.41 eV (8.7%), mostly too low, where our mark was 5%. Their changes between faces were 38 to 43% off, against a mark of 35%, though about 89% had the right sign.", "doubts": ["Some of these results are doubtful; see the notes after them."], "results": {"r²SCAN": {"ballistic_conductance_along": {"[111]": {"in_quanta_of_2e2_over_h": 1.4, "per_area_of_the_cross_section_per_fOhm_m2": 0.643, "the_bulk's_per_fOhm_m2": 0.546, "over_the_bulk's": 1.18, "quanta_with_the_chemical_potential_shifted_by_eV": {"-0.2": 1.0, "-0.1": 1.04, "+0.1": 1.59, "+0.2": 1.86}, "percent_in_the_up_spin": 64, "conductivity_over_the_bulk's_if_all_states_had_one_lifetime": 0.56}}, "density_of_states_at_the_chemical_potential_per_eV_and_atom_of_the_conductor": 0.636, "the_bulk's_density_of_states": 0.291, "work_function_eV": 3.56, "excess_energy_eV_per_atom": 1.578, "excess_energy_per_nominal_surface_J_m2": 1.72, "moments_in_the_atoms'_spheres_muB": {"least": 0.0, "most": 0.1, "sum": 0.13}}, "PBEsol": {"lengths_scaled_by": 0.9967, "ballistic_conductance_along": {"[111]": {"in_quanta_of_2e2_over_h": 1.4, "per_area_of_the_cross_section_per_fOhm_m2": 0.646, "the_bulk's_per_fOhm_m2": 0.55, "over_the_bulk's": 1.17, "quanta_with_the_chemical_potential_shifted_by_eV": {"-0.2": 1.01, "-0.1": 1.02, "+0.1": 1.94, "+0.2": 1.74}, "conductivity_over_the_bulk's_if_all_states_had_one_lifetime": 0.51}}, "density_of_states_at_the_chemical_potential_per_eV_and_atom_of_the_conductor": 0.81, "the_bulk's_density_of_states": 0.31, "work_function_eV": 3.56, "excess_energy_eV_per_atom": 1.632, "excess_energy_per_nominal_surface_J_m2": 1.79, "moments_in_the_atoms'_spheres_muB": "none"}, "RPBE": {"lengths_scaled_by": 1.0122, "ballistic_conductance_along": {"[111]": {"in_quanta_of_2e2_over_h": 1.39, "per_area_of_the_cross_section_per_fOhm_m2": 0.623, "the_bulk's_per_fOhm_m2": 0.535, "over_the_bulk's": 1.16, "quanta_with_the_chemical_potential_shifted_by_eV": {"-0.2": 1.02, "-0.1": 1.02, "+0.1": 1.87, "+0.2": 1.66}, "conductivity_over_the_bulk's_if_all_states_had_one_lifetime": 0.528}}, "density_of_states_at_the_chemical_potential_per_eV_and_atom_of_the_conductor": 0.752, "the_bulk's_density_of_states": 0.328, "work_function_eV": 3.49, "excess_energy_eV_per_atom": 1.362, "excess_energy_per_nominal_surface_J_m2": 1.45, "moments_in_the_atoms'_spheres_muB": "none"}}, "agreement_on_the_conductance_per_area": {"[111]": {"range_across_methods_as_percent_of_their_mean": 4, "it_is": "above the bulk's in every method"}}, "inside_the_wire": {"about": "In r²SCAN. The shares of the conductance along [111] weigh each state by its projections on the atoms' spheres, which favour d orbitals.", "a_bond_joins_atoms_of_the_ideal_cut_within_A": 3.47, "percent_of_the_bulk's_bonds_lost": 57, "mean_change_in_a_bond's_length_percent": 2.6, "widest_distance_across_between_nuclei_A": 4.0, "percent_of_atoms_that_lost_a_bond": 100, "percent_of_the_conductance_on_those": 100}, "structure_in_r²SCAN": {"repeat_A": [[7.0782, 0.0, 0.0]], "currents'_directions": {"[111]": [1.0, 0.0, 0.0]}, "atoms_A": [["Al", 4.228, 3.62, 6.329], ["Sc", -0.196, 3.66, 4.535], ["Al", 2.623, 3.64, 4.311], ["Al", 1.6, 5.138, 6.212], ["Al", -0.296, 3.547, 7.292], ["Al", 1.569, 2.006, 6.079], ["Sc", 2.302, 3.464, 8.314]], "their_moments_muB": [0.0, 0.09, 0.01, 0.0, 0.01, 0.0, 0.1]}, "notes_on_the_results": {"doubts": ["An atom moved by 1.6 Å from the ideal cut, so this has partly rebuilt itself, and may no longer have the named faces or the crystal's packing.", "It has moments in r²SCAN, unlike the bulk in these runs. r²SCAN tends to overestimate a metal's moments, so they may be too large or spurious.", "Its moments gain only 11 meV, on few k-points, and weren't checked on denser ones, which removed some such gains in other wires.", "In r²SCAN a start from larger moments didn't settle or gave no result."]}, "run_times": ["r²SCAN relaxation of a bulk crystal, in VASP, 3 runs (2 to 4 atoms): 21 to 117 s each on 16 vCPUs (AMD EPYC).", "r²SCAN bands of a bulk crystal, in VASP (4 atoms): 249 s on 32 vCPUs (Intel Xeon).", "PBEsol relaxation of a bulk crystal, in VASP, 4 runs (2 to 4 atoms): 11 to 30 s each on 16 vCPUs (AMD EPYC).", "PBEsol bands of a bulk crystal, in VASP (4 atoms): 132 s on 32 vCPUs (AMD EPYC).", "RPBE relaxation of a bulk crystal, in VASP, 4 runs (2 to 4 atoms): 11 to 34 s each on 16 vCPUs (AMD EPYC, Intel Xeon).", "RPBE bands of a bulk crystal, in VASP (4 atoms): 50 s on 32 vCPUs (AMD EPYC).", "PBEsol relaxation of a wire, in VASP, which ended unfinished, 2 runs (7 atoms): 227 to 270 s each on 16 vCPUs (AMD EPYC, Intel Xeon).", "PBEsol relaxation of a wire, in VASP, 2 runs (7 atoms): 53 to 81 s each on 16 vCPUs (AMD EPYC, Intel Xeon).", "r²SCAN relaxation of a wire, in VASP, 2 runs (7 atoms): 79 to 92 s each on 16 vCPUs (AMD EPYC, Intel Xeon).", "r²SCAN single point of a wire, in VASP, 5 runs (7 atoms): 79 to 1,297 s each on 16 vCPUs (AMD EPYC, Intel Xeon).", "r²SCAN bands of a wire, in VASP (7 atoms): 821 s on 16 vCPUs (AMD EPYC).", "r²SCAN single point of a bulk crystal, in VASP, 2 runs (2 to 4 atoms): 49 to 105 s each on 16 vCPUs (AMD EPYC, Intel Xeon).", "PBEsol bands of a wire, in VASP (7 atoms): 357 s on 16 vCPUs (AMD EPYC).", "PBEsol single point of a wire, in VASP (7 atoms): 296 s on 16 vCPUs (AMD EPYC).", "PBEsol single point of a bulk crystal, in VASP, 2 runs (2 to 4 atoms): 17 to 43 s each on 16 vCPUs (AMD EPYC, Intel Xeon).", "RPBE bands of a wire, in VASP (7 atoms): 347 s on 16 vCPUs (AMD EPYC).", "RPBE single point of a wire, in VASP (7 atoms): 83 s on 16 vCPUs (AMD EPYC).", "RPBE single point of a bulk crystal, in VASP, 2 runs (2 to 4 atoms): 18 to 52 s each on 16 vCPUs (AMD EPYC)."]}